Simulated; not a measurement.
{"formula": "ZrRhSn", "space_group": "P-62c", "property": "dilute substitutional solute", "of": {"solute": "Ir"}, "method": {"name": "r²SCAN supercell, relaxed in a fixed cell and corrected for its strain", "program": "dft", "known_error": "In pure non-magnetic metals, plain r²SCAN missed 22 measured heats of solution by 0.13 eV on average and up to 0.5, 32 changes of volume by 0.6 Å³ and up to 3.8, with transition metals' the worst, and 18 bindings with a vacancy by 0.07 eV and up to 0.2, and all three heats at saturation were 0.3 to 0.7 eV too high; no compound was checked."}, "notes": ["One atom of Ir took the place of one of Rh or Sn or Zr in a supercell of 54 atoms that repeats every 10.4 Å, and the atoms were relaxed in the fixed cell. Each of four unlike sites was calculated.", "An element's sites are numbered in the order in which the structure lists them.", "The values leave out spin–orbit coupling."], "values": {"replaces": "Rh", "site": ["Rh", "4f", "1/3", "2/3", 0.5355], "heat_of_solution_from_its_element_eV": -1.41, "chemical_potential_of_the_replaced_atom_for_that_heat_from_its_element_eV": -1.32, "heat_of_solution_at_saturation_eV": -0.11, "change_of_volume_Å3_per_solute_atom": 0.4}, "structure": {"cell": {"a": 7.352, "c": 7.299}, "sites": [["Zr", "6h", 0.0162, 0.4056, 0.25], ["Rh", "2b", 0, 0, 0.25], ["Rh", "4f", "1/3", "2/3", 0.5355], ["Sn", "6g", 0.7306, 0, 0]], "relaxed_in": "r²SCAN", "starting_structure": "a calculated one from the Materials Project"}, "ground_state": {"method": "r²SCAN", "program": "dft", "energy_above_hull_meV_per_atom": 0, "magnetic_order": "none"}, "notes_on_the_results": {"notes": ["Its heat of solution on Rh2 is −1.41 eV, counted from fcc Ir (space group Fm-3m), so dissolving it gives off heat. That is for the growth of the host that favours the solute most, with a chemical potential, counted from the element at 0 K, of −1.32 eV for Rh, in equilibrium with solid Zr₅Sn₄ from the Materials Project and solid ZrSn₂ from the Materials Project. The heat would be −1.15 eV on Rh1, 0.10 eV on Sn and 1.55 eV on Zr, in the growth that favours each. So those differences needn't be site preferences. The Ir prefers the site of Rh2 to that of Sn by 2.17 eV where the host is grown poorest in Rh, the site of Rh2 to that of Sn by 1.38 eV where it is poorest in Sn, and the site of Rh2 to that of Sn by 1.91 eV where it is poorest in Zr. At saturation the heat on Rh2 is −0.11 eV, with chemical potentials, counted from the elements at 0 K, of −1.02 eV for Ir and −1.04 eV for Rh, in equilibrium with solid ZrIrSn from the Materials Project. With little or no cost even then, it may dissolve far beyond the dilute limit, or form a compound that isn't listed.", "With the Ir on Rh2, relaxing moves the nearest atoms: 3 Sn by 0.02 Å outwards; 6 Zr by 0.02 Å inwards; 1 Rh by 0.03 Å inwards. The Ir ends 0.03 Å off the site, and as nearest neighbours has 3 Sn at 2.75 Å, 6 Zr at 2.83 to 2.95 Å and 1 Rh at 3.13 Å. By the cell's stress and the host's bulk modulus, each atom of Ir would swell the crystal by 0.4 Å³, or 2% of a mean atom's volume. The Ir has next to no moment.", "On Rh1 the Ir would change the volume by +1.2 Å³, and has 6 Sn at 2.71 Å and 3 Zr at 2.89 Å. On Sn it would change the volume by −3.8 Å³, and has 6 Zr at 2.79 to 3.04 Å and 4 Rh at 2.80 to 2.86 Å. On Zr it would change the volume by −7.1 Å³, and has 6 Sn at 2.79 to 3.36 Å and 5 Rh at 2.94 to 3.06 Å.", "No site between the atoms was calculated. Each cell was relaxed again after the Ir had been pushed 0.3 Å off its place, so that no symmetry could hold it. That gained no more than 0.02 eV. A lower form may still have been missed. Zero-point motion and the entropy of vibrations are left out."]}, "run_times": {"this_property": ["Choice of a supercell: 2 s on 16 vCPUs (AMD EPYC).", "r²SCAN single point, 11 runs: from 52 s (54 atoms, 3×3×3 k-mesh, spin-polarised) to 4.8 min (54 atoms, 175 k-points) on 16 vCPUs (AMD EPYC), summing to 24 min.", "r²SCAN relaxation in a fixed cell, 12 runs (54 atoms, 3×3×3 k-mesh): from 43 s (4 steps) to 2.6 min (8 steps) on 16 vCPUs (AMD EPYC), summing to 20 min.", "Together these used 12 vCPU-hours.", "Its runs, timed or not, include those on the perfect crystal, but not any shared ones behind its elements' energies and its competing phases."]}}